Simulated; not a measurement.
{"series": "Crystals of M(C14H20Si2) (C14H20Si2 is C[Si](C)(c1ccc[cH-]1)[Si](C)(C)[c-]1cccc1)", "what_changes": "the metal M, or the crystal's form", "about": "These values are gathered from the members' own records, and the series may have further members that aren't given here. A pair of members is compared in the methods that have both. The methods disagree on it if two put it in opposite orders, each by more than any stated margin, and it's otherwise too close to tell if one is within that margin. Signs are counted likewise. A percentage is null where the mean size is within the margin. Agreement between methods doesn't show that they're right.", "quantities": [{"quantity": "the static energy of sublimation, in kJ/mol", "methods_and_checks": ["Plane-wave PAW DFT in VASP 6.6.1, at 520 eV, without spin–orbit coupling. rev-vdW-DF2 relaxed the crystal, with its cell and in its starting symmetry unless a mode at Γ proved clearly unstable, and the free molecule. r²SCAN-D4, r²SCAN+rVV10 and, in all but the dearest crystals, PBE0-D4 are single points on those structures. The compound is taken to stay this crystal and to evaporate whole: melting, other crystal forms, the loss of a ligand and decomposition weren't calculated, so a value doesn't show that it can be sublimed. In a check against measurements, rev-vdW-DF2 met our marks for enthalpies and temperatures, but missed our mark for changes between like compounds. They're mostly halides, carbonyls, cyclopentadienyls and β-diketonates, with no amide or alkoxide. Some vibrations, single points and gases' shapes were redone after its first scores. On 69 measured crystals the enthalpy's mean error was 13% in rev-vdW-DF2, 13% in r²SCAN-D4, 19% in r²SCAN+rVV10 and 11% in PBE0-D4, with biases of +8%, +3%, +17% and +3%. Part of that is the measurements', as two of one compound differ by 13% on average, in the 39 that have several. In rev-vdW-DF2 the change between 92 like pairs was off by 14 kJ/mol (81% of its mean size), with the right sign in 40 of the 53 changes of 10 kJ/mol or more. On 29, the kelvins at which a measured pressure is reached were off by 8%, 12%, 8% and 12%, in that order of methods, and the pressures by a mean 1.0, 1.6, 1.0 and 1.7 powers of ten. For the 16 metal-organics, hypothetical packings included, log10 of the calculated pressure over the measured one averaged +1.2, +1.9, +0.1 and +2.4, and 9 M(acac)3's entropies of sublimation were 12 to 20% too high, which r²SCAN+rVV10's high enthalpies offset. Hypothetical packings were off by 24% in 25 enthalpies and 15% in 6 temperatures, in rev-vdW-DF2. The worst temperature, ZrBr4's, was off by -44%."], "members": [{"member": "Ni(C14H20Si2) in P2_1/c, COD 4074097", "rev-vdW-DF2": 112.4, "r²SCAN-D4": 101.6, "r²SCAN+rVV10": 115.0, "PBE0-D4": 101.4}, {"member": "Co(C14H20Si2) in P2_1, COD 4071771", "rev-vdW-DF2": 113.2, "r²SCAN-D4": 102.3, "r²SCAN+rVV10": 115.7, "PBE0-D4": 101.5}, {"member": "Ru(C14H20Si2) in P2_1/c, hypothetical, packed as its analogue in COD 4335650", "rev-vdW-DF2": 115.5, "r²SCAN-D4": 104.3, "r²SCAN+rVV10": 119.0, "PBE0-D4": 104.1}, {"member": "Os(C14H20Si2) in P2_1/c, COD 4335650", "rev-vdW-DF2": 118.2, "r²SCAN-D4": 106.8, "r²SCAN+rVV10": 121.1, "PBE0-D4": 108.3}], "agreement": {"margin": 2.0, "all methods": {"on_each_member's_sign": {"agree": 4, "disagree": 0}, "on_each_pair's_order": {"agree": 4, "disagree": 0, "too_close_to_tell": 2}}, "r²SCAN-D4 against rev-vdW-DF2": {"on_each_member's_sign": {"agree": 4, "disagree": 0}, "on_each_pair's_order": {"agree": 4, "disagree": 0, "too_close_to_tell": 2}, "mean_difference": -11.1, "mean_absolute_difference_as_percent_of_the_mean_size": 9.6, "mean_absolute_difference_in_changes_between_members_as_percent_of_their_mean_size": 10.7}, "r²SCAN+rVV10 against rev-vdW-DF2": {"on_each_member's_sign": {"agree": 4, "disagree": 0}, "on_each_pair's_order": {"agree": 5, "disagree": 0, "too_close_to_tell": 1}, "mean_difference": 2.87, "mean_absolute_difference_as_percent_of_the_mean_size": 2.5, "mean_absolute_difference_in_changes_between_members_as_percent_of_their_mean_size": 16.8}, "PBE0-D4 against rev-vdW-DF2": {"on_each_member's_sign": {"agree": 4, "disagree": 0}, "on_each_pair's_order": {"agree": 5, "disagree": 0, "too_close_to_tell": 1}, "mean_difference": -11.0, "mean_absolute_difference_as_percent_of_the_mean_size": 9.6, "mean_absolute_difference_in_changes_between_members_as_percent_of_their_mean_size": 29.4}}}]}